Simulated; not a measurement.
{"material": "ZnS₀.₀₆₂₅Se₀.₉₃₇₅/AlAs on Ge(110)", "family": "junctions between semiconductors of different families", "design": {"substrate": "Ge", "face": "110", "first": "ZnS0.0625Se0.9375", "second": "AlAs"}, "junction": "ZnS₀.₀₆₂₅Se₀.₉₃₇₅/AlAs on Ge(110)", "substrate": "Ge", "face": "110", "method": "VASP. Each layer is strained to the substrate's lattice and relaxed in r²SCAN+rVV10. Its band edges are HSE06's, plus the shift that spin–orbit coupling gives the valence edge in r²SCAN. A superlattice of the two, relaxed in r²SCAN, lines them up. An alloy's conduction edge is the centre of its lowest unfolded valley. Its valence edge comes from the centre of its cell's three top levels, split again by the standard three-band formula, with its parents' calculated splitting under this strain and the cell's own strength of spin–orbit coupling.", "check_against_measurements": {"summary": "Against 14 measured junctions between families, the barrier for holes missed by 0.38 eV on average and by up to 0.75. Ten have germanium or its tin alloy as one side, six of them from one laboratory, and all ten steps came out too large in size. Only two join a III–V to a II–VI, and both came out about 0.2 eV too small. The other two, with silicon and copper chloride, came out 0.6 eV too small, and silicon-rich layers were left out of these rules after that was seen. Ten were measured on (001), where the offset depends on the interface's make-up, and all were calculated on (110). Barriers for electrons missed by 0.34 on average, their changes were no better than predicting none, and the gaps weren't scored.", "properties": {"barrier for holes": {"bar": "missed, with values 0.38 eV off on average against a bar of 0.34, though its error in a change is 0.17 where predicting no change has 0.49", "least_change_taken_as_resolved": "0.65 eV"}}, "failed": {"barrier for electrons": "an error in a change of 0.34 eV, against a bar of 0.17 and 0.33 for predicting no change"}}, "limits": "The atoms are at rest and the interfaces abrupt. Each layer is taken as coherent and uniform, whether or not it could be grown so. This method's gaps are mostly too small, by up to about 0.3 eV in cubic III–V compounds, 0.5 in cubic II–VI ones and 0.9 in ZnO, so it can close a narrow gap that is really open. Real interfaces between families mix and dope each other, which is left out. Against the centre of the top levels in cells of 256 atoms, in r²SCAN without spin–orbit coupling, an alloy's valence edge was mostly within 0.04 eV, but up to 0.12 too low in alloys of very unlike anions, whose highest, partly localised level lay up to 0.18 above it. The small cell also mixes the valleys, so the conduction edge can lie 0.3 eV above the cell's lowest level, and is then uncertain by about 0.1.", "definition": "A barrier is the step in energy that a carrier meets in passing from the first layer into the second, as the mean of the superlattice's two interfaces. For electrons it is the second layer's conduction edge less the first's, and for holes the first layer's valence edge less the second's.", "barriers_eV": {"HSE06": {"electrons": 0.18, "holes": -0.556}, "HSE06 with spin–orbit coupling": {"electrons": 0.18, "holes": -0.541}}, "alignment_as_calculated": "of type II, with electrons in the first layer and holes in the second, whose edges lie 1.79 eV apart, though its smaller barrier is near enough to zero for the method's error to change the type", "first_layer": {"material": "ZnS0.0625Se0.9375", "cell": "one special quasirandom structure of 32 atoms", "unstrained_a_by_Vegards_law_A": 5.63, "mean_strain_in_plane_percent": 0.36, "strain_along_growth_axis_percent": -0.25, "mean_tensile_stress_in_plane_GPa": 0.5, "mean_bond_lengths_A": {"Zn–S": 2.358, "Zn–Se": 2.447}, "band_gap_eV": {"HSE06": 2.437, "HSE06 with spin–orbit coupling": 2.328}, "HSE06_valleys_above_conduction_edge_eV": {"Γ": [0.0], "L": [1.21, 1.21, 1.26, 1.26], "X": [1.38, 1.38, 1.39], "Δ": [1.51, 1.51, 1.51]}, "splitting_of_top_two_valence_bands_from_its_parents_under_this_strain_eV": 0.025, "small_cells_own_highest_level_above_the_valence_edge_eV": 0.001, "structure_before_relaxing": {"cell_A": [[7.99, 0.0, 0.0], [0.0, 11.3, 0.0], [0.0, 0.0, 7.945]], "symbols": ["Zn", "S", "Zn", "Se", "Zn", "Se", "Zn", "Se", "Zn", "Se", "Zn", "Se", "Zn", "Se", "Zn", "Se", "Zn", "Se", "Zn", "Se", "Zn", "Se", "Zn", "Se", "Zn", "Se", "Zn", "Se", "Zn", "Se", "Zn", "Se"], "positions_A": [[0.0, 0.0, 0.993], [0.0, 1.412, 2.979], [1.998, 2.825, 2.979], [1.998, 4.238, 0.993], [0.0, 0.0, 4.966], [0.0, 1.412, 6.952], [1.998, 2.825, 6.952], [1.998, 4.238, 4.966], [0.0, 5.65, 0.993], [0.0, 7.062, 2.979], [1.998, 8.475, 2.979], [1.998, 9.888, 0.993], [0.0, 5.65, 4.966], [0.0, 7.062, 6.952], [1.998, 8.475, 6.952], [1.998, 9.888, 4.966], [3.995, 0.0, 0.993], [3.995, 1.412, 2.979], [5.993, 2.825, 2.979], [5.993, 4.238, 0.993], [3.995, 0.0, 4.966], [3.995, 1.412, 6.952], [5.993, 2.825, 6.952], [5.993, 4.238, 4.966], [3.995, 5.65, 0.993], [3.995, 7.062, 2.979], [5.993, 8.475, 2.979], [5.993, 9.888, 0.993], [3.995, 5.65, 4.966], [3.995, 7.062, 6.952], [5.993, 8.475, 6.952], [5.993, 9.888, 4.966]]}, "structure_after_relaxing": {"cell_A": [[7.99, 0.0, 0.0], [0.0, 11.3, 0.0], [0.0, 0.0, 7.942]], "symbols": ["Zn", "S", "Zn", "Se", "Zn", "Se", "Zn", "Se", "Zn", "Se", "Zn", "Se", "Zn", "Se", "Zn", "Se", "Zn", "Se", "Zn", "Se", "Zn", "Se", "Zn", "Se", "Zn", "Se", "Zn", "Se", "Zn", "Se", "Zn", "Se"], "positions_A": [[-0.0, 0.052, 1.055], [-0.0, 1.414, 2.978], [1.934, 2.767, 2.978], [1.99, 4.222, 1.006], [0.0, 0.052, 4.901], [0.0, 1.409, 6.949], [1.992, 2.822, 6.949], [1.99, 4.222, 4.951], [-0.0, 5.643, 0.994], [0.0, 7.066, 2.978], [1.997, 8.476, 2.978], [1.984, 9.908, 1.0], [0.0, 5.643, 4.963], [0.0, 7.062, 6.949], [1.986, 8.485, 6.949], [1.984, 9.908, 4.956], [3.995, -0.002, 0.995], [3.995, 1.421, 2.978], [6.056, 2.767, 2.978], [6.001, 4.222, 1.006], [3.995, -0.002, 4.961], [3.995, 1.417, 6.949], [5.998, 2.822, 6.949], [6.001, 4.222, 4.951], [3.995, 5.634, 0.999], [3.995, 7.066, 2.978], [5.993, 8.476, 2.978], [6.006, 9.908, 1.0], [3.995, 5.634, 4.958], [3.995, 7.068, 6.949], [6.004, 8.485, 6.949], [6.006, 9.908, 4.956]]}}, "second_layer": {"material": "AlAs", "cell": "four atoms", "unstrained_a_by_Vegards_law_A": 5.665, "mean_strain_in_plane_percent": -0.26, "strain_along_growth_axis_percent": 0.2, "mean_tensile_stress_in_plane_GPa": -0.5, "mean_bond_lengths_A": {"Al–As": 2.45}, "band_gap_eV": {"HSE06": 2.061, "HSE06 with spin–orbit coupling": 1.967}, "HSE06_valleys_above_conduction_edge_eV": {"X": [0.01, 0.01, 0.0], "Δ": [0.16, 0.16, 0.15], "L": [0.87, 0.87, 0.82, 0.82], "Γ": [0.86]}, "r2SCAN_splitting_of_top_two_valence_bands_eV": 0.021, "structure_before_relaxing": {"cell_A": [[3.995, 0.0, 0.0], [0.0, 5.65, 0.0], [0.0, 0.0, 4.012]], "symbols": ["Al", "As", "Al", "As"], "positions_A": [[0.0, 0.0, 1.003], [0.0, 1.412, 3.009], [1.998, 2.825, 3.009], [1.998, 4.238, 1.003]]}, "structure_after_relaxing": {"cell_A": [[3.995, 0.0, 0.0], [0.0, 5.65, 0.0], [0.0, 0.0, 4.014]], "symbols": ["Al", "As", "Al", "As"], "positions_A": [[0.0, 0.002, 1.003], [-0.0, 1.411, 3.01], [1.998, 2.827, 3.01], [1.998, 4.236, 1.003]]}}, "superlattice_before_relaxing": {"cell_A": [[7.99, 0.0, 0.0], [0.0, 11.3, 0.0], [0.0, 0.0, 31.94]], "symbols": ["Zn", "S", "Zn", "Se", "Zn", "Se", "Zn", "Se", "Zn", "Se", "Zn", "Se", "Zn", "Se", "Zn", "Se", "Zn", "Se", "Zn", "Se", "Zn", "Se", "Zn", "Se", "Zn", "Se", "Zn", "Se", "Zn", "Se", "Zn", "Se", "Zn", "S", "Zn", "Se", "Zn", "Se", "Zn", "Se", "Zn", "Se", "Zn", "Se", "Zn", "Se", "Zn", "Se", "Zn", "Se", "Zn", "Se", "Zn", "Se", "Zn", "Se", "Zn", "Se", "Zn", "Se", "Zn", "Se", "Zn", "Se", "Al", "As", "Al", "As", "Al", "As", "Al", "As", "Al", "As", "Al", "As", "Al", "As", "Al", "As", "Al", "As", "Al", "As", "Al", "As", "Al", "As", "Al", "As", "Al", "As", "Al", "As", "Al", "As", "Al", "As", "Al", "As", "Al", "As", "Al", "As", "Al", "As", "Al", "As", "Al", "As", "Al", "As", "Al", "As", "Al", "As", "Al", "As", "Al", "As", "Al", "As", "Al", "As", "Al", "As", "Al", "As"], "positions_A": [[7.99, 0.052, 1.055], [7.99, 1.414, 2.978], [1.934, 2.767, 2.978], [1.99, 4.222, 1.006], [0.0, 0.052, 4.901], [0.0, 1.409, 6.949], [1.992, 2.822, 6.949], [1.99, 4.222, 4.951], [7.99, 5.643, 0.994], [0.0, 7.066, 2.978], [1.997, 8.476, 2.978], [1.984, 9.908, 1.0], [0.0, 5.643, 4.963], [0.0, 7.062, 6.949], [1.986, 8.485, 6.949], [1.984, 9.908, 4.956], [3.995, 11.298, 0.995], [3.995, 1.421, 2.978], [6.056, 2.767, 2.978], [6.001, 4.222, 1.006], [3.995, 11.298, 4.961], [3.995, 1.417, 6.949], [5.998, 2.822, 6.949], [6.001, 4.222, 4.951], [3.995, 5.634, 0.999], [3.995, 7.066, 2.978], [5.993, 8.476, 2.978], [6.006, 9.908, 1.0], [3.995, 5.634, 4.958], [3.995, 7.068, 6.949], [6.004, 8.485, 6.949], [6.006, 9.908, 4.956], [7.99, 0.052, 8.998], [7.99, 1.414, 10.921], [1.934, 2.767, 10.921], [1.99, 4.222, 8.948], [0.0, 0.052, 12.843], [0.0, 1.409, 14.892], [1.992, 2.822, 14.892], [1.99, 4.222, 12.893], [7.99, 5.643, 8.936], [0.0, 7.066, 10.921], [1.997, 8.476, 10.921], [1.984, 9.908, 8.943], [0.0, 5.643, 12.905], [0.0, 7.062, 14.892], [1.986, 8.485, 14.892], [1.984, 9.908, 12.899], [3.995, 11.298, 8.938], [3.995, 1.421, 10.921], [6.056, 2.767, 10.921], [6.001, 4.222, 8.948], [3.995, 11.298, 12.903], [3.995, 1.417, 14.892], [5.998, 2.822, 14.892], [6.001, 4.222, 12.893], [3.995, 5.634, 8.941], [3.995, 7.066, 10.921], [5.993, 8.476, 10.921], [6.006, 9.908, 8.943], [3.995, 5.634, 12.9], [3.995, 7.068, 14.892], [6.004, 8.485, 14.892], [6.006, 9.908, 12.899], [7.99, 0.002, 16.888], [7.99, 1.411, 18.895], [1.998, 2.827, 18.895], [1.998, 4.236, 16.888], [7.99, 0.002, 20.902], [7.99, 1.411, 22.909], [1.998, 2.827, 22.909], [1.998, 4.236, 20.902], [7.99, 0.002, 24.916], [7.99, 1.411, 26.923], [1.998, 2.827, 26.923], [1.998, 4.236, 24.916], [7.99, 0.002, 28.93], [7.99, 1.411, 30.936], [1.998, 2.827, 30.936], [1.998, 4.236, 28.93], [7.99, 5.652, 16.888], [7.99, 7.061, 18.895], [1.998, 8.477, 18.895], [1.998, 9.886, 16.888], [7.99, 5.652, 20.902], [7.99, 7.061, 22.909], [1.998, 8.477, 22.909], [1.998, 9.886, 20.902], [7.99, 5.652, 24.916], [7.99, 7.061, 26.923], [1.998, 8.477, 26.923], [1.998, 9.886, 24.916], [7.99, 5.652, 28.93], [7.99, 7.061, 30.936], [1.998, 8.477, 30.936], [1.998, 9.886, 28.93], [3.995, 0.002, 16.888], [3.995, 1.411, 18.895], [5.993, 2.827, 18.895], [5.993, 4.236, 16.888], [3.995, 0.002, 20.902], [3.995, 1.411, 22.909], [5.993, 2.827, 22.909], [5.993, 4.236, 20.902], [3.995, 0.002, 24.916], [3.995, 1.411, 26.923], [5.993, 2.827, 26.923], [5.993, 4.236, 24.916], [3.995, 0.002, 28.93], [3.995, 1.411, 30.936], [5.993, 2.827, 30.936], [5.993, 4.236, 28.93], [3.995, 5.652, 16.888], [3.995, 7.061, 18.895], [5.993, 8.477, 18.895], [5.993, 9.886, 16.888], [3.995, 5.652, 20.902], [3.995, 7.061, 22.909], [5.993, 8.477, 22.909], [5.993, 9.886, 20.902], [3.995, 5.652, 24.916], [3.995, 7.061, 26.923], [5.993, 8.477, 26.923], [5.993, 9.886, 24.916], [3.995, 5.652, 28.93], [3.995, 7.061, 30.936], [5.993, 8.477, 30.936], [5.993, 9.886, 28.93]]}, "superlattice_after_relaxing": {"cell_A": [[7.99, 0.0, 0.0], [0.0, 11.3, 0.0], [0.0, 0.0, 31.94]], "symbols": ["Zn", "S", "Zn", "Se", "Zn", "Se", "Zn", "Se", "Zn", "Se", "Zn", "Se", "Zn", "Se", "Zn", "Se", "Zn", "Se", "Zn", "Se", "Zn", "Se", "Zn", "Se", "Zn", "Se", "Zn", "Se", "Zn", "Se", "Zn", "Se", "Zn", "S", "Zn", "Se", "Zn", "Se", "Zn", "Se", "Zn", "Se", "Zn", "Se", "Zn", "Se", "Zn", "Se", "Zn", "Se", "Zn", "Se", "Zn", "Se", "Zn", "Se", "Zn", "Se", "Zn", "Se", "Zn", "Se", "Zn", "Se", "Al", "As", "Al", "As", "Al", "As", "Al", "As", "Al", "As", "Al", "As", "Al", "As", "Al", "As", "Al", "As", "Al", "As", "Al", "As", "Al", "As", "Al", "As", "Al", "As", "Al", "As", "Al", "As", "Al", "As", "Al", "As", "Al", "As", "Al", "As", "Al", "As", "Al", "As", "Al", "As", "Al", "As", "Al", "As", "Al", "As", "Al", "As", "Al", "As", "Al", "As", "Al", "As", "Al", "As", "Al", "As"], "positions_A": [[7.99, 0.068, 0.976], [7.99, 1.332, 2.978], [1.934, 2.679, 2.963], [1.989, 4.171, 0.991], [-0.0, -0.028, 4.894], [0.0, 1.329, 6.944], [1.991, 2.746, 6.936], [1.989, 4.142, 4.932], [7.99, 5.655, 0.896], [-0.0, 6.978, 2.967], [1.998, 8.386, 2.963], [1.986, 9.859, 0.988], [-0.0, 5.566, 4.955], [0.0, 6.984, 6.947], [1.988, 8.41, 6.936], [1.985, 9.828, 4.936], [3.995, 11.312, 0.899], [3.995, 1.335, 2.966], [6.056, 2.679, 2.964], [6.001, 4.171, 0.991], [3.995, 11.221, 4.95], [3.995, 1.337, 6.945], [5.999, 2.746, 6.936], [6.001, 4.142, 4.932], [3.995, 5.642, 0.913], [3.995, 6.978, 2.973], [5.992, 8.386, 2.963], [6.004, 9.859, 0.988], [3.995, 5.555, 4.952], [3.995, 6.987, 6.948], [6.003, 8.41, 6.936], [6.005, 9.828, 4.936], [7.99, -0.029, 8.993], [7.99, 1.332, 10.92], [1.932, 2.689, 10.919], [1.989, 4.142, 8.941], [0.0, -0.036, 12.84], [0.0, 1.361, 14.884], [1.993, 2.836, 14.986], [1.988, 4.129, 12.898], [7.99, 5.567, 8.939], [0.0, 6.984, 10.935], [1.999, 8.397, 10.921], [1.986, 9.827, 8.936], [0.0, 5.551, 12.919], [0.0, 7.013, 14.904], [1.991, 8.495, 14.974], [1.985, 9.824, 12.9], [3.995, 11.222, 8.94], [3.995, 1.341, 10.932], [6.059, 2.689, 10.919], [6.001, 4.142, 8.941], [3.995, 11.211, 12.915], [3.995, 1.365, 14.909], [5.998, 2.836, 14.986], [6.003, 4.129, 12.898], [3.995, 5.555, 8.943], [3.995, 6.981, 10.933], [5.992, 8.397, 10.921], [6.005, 9.827, 8.936], [3.995, 5.533, 12.907], [3.995, 7.014, 14.888], [5.999, 8.495, 14.974], [6.006, 9.824, 12.9], [7.99, 0.016, 16.934], [7.99, 1.489, 18.889], [1.998, 2.908, 18.91], [1.999, 4.291, 16.902], [7.99, 0.078, 20.902], [7.99, 1.486, 22.91], [1.997, 2.901, 22.92], [1.997, 4.31, 20.918], [7.99, 0.078, 24.917], [7.99, 1.484, 26.925], [1.997, 2.902, 26.929], [1.997, 4.311, 24.923], [7.99, 0.079, 28.935], [7.99, 1.461, 30.948], [1.995, 2.843, 30.881], [1.998, 4.32, 28.933], [7.99, 5.669, 16.949], [7.99, 7.141, 18.9], [1.997, 8.558, 18.911], [1.998, 9.936, 16.901], [7.99, 5.725, 20.906], [7.99, 7.136, 22.909], [1.997, 8.552, 22.92], [1.997, 9.961, 20.918], [7.99, 5.726, 24.911], [7.99, 7.137, 26.911], [1.997, 8.551, 26.926], [1.997, 9.962, 24.923], [7.99, 5.735, 28.918], [7.99, 7.115, 30.926], [1.995, 8.499, 30.892], [1.999, 9.963, 28.934], [3.995, 0.018, 16.947], [3.995, 1.49, 18.899], [5.992, 2.908, 18.91], [5.992, 4.291, 16.902], [3.995, 0.076, 20.906], [3.995, 1.487, 22.909], [5.993, 2.901, 22.92], [5.993, 4.31, 20.918], [3.995, 0.077, 24.911], [3.995, 1.486, 26.912], [5.993, 2.902, 26.929], [5.993, 4.311, 24.923], [3.995, 0.082, 28.917], [3.995, 1.465, 30.921], [5.995, 2.843, 30.881], [5.992, 4.32, 28.933], [3.995, 5.674, 16.939], [3.995, 7.141, 18.896], [5.993, 8.558, 18.911], [5.992, 9.936, 16.901], [3.995, 5.726, 20.904], [3.995, 7.136, 22.909], [5.993, 8.552, 22.92], [5.993, 9.961, 20.918], [3.995, 5.725, 24.913], [3.995, 7.136, 26.915], [5.993, 8.551, 26.926], [5.993, 9.962, 24.923], [3.995, 5.739, 28.927], [3.995, 7.114, 30.944], [5.995, 8.499, 30.892], [5.991, 9.963, 28.935]]}, "run_times": ["r²SCAN+rVV10 relaxation of a strained layer in VASP, 2 runs (4 to 32 atoms): 62 to 1,342 s each on 16 vCPUs (AMD EPYC, Intel Xeon).", "r²SCAN and HSE06 levels of a strained layer in VASP, 2 runs (4 to 32 atoms): 31 to 1,378 s each on 16 vCPUs (AMD EPYC, Intel Xeon).", "r²SCAN levels of a strained layer, without and with spin–orbit coupling, in VASP, 2 runs (4 to 32 atoms): 34 to 847 s each on 16 vCPUs (AMD EPYC, Intel Xeon).", "r²SCAN relaxation of the superlattice in VASP (128 atoms): 2,378 s on 60 vCPUs (AMD EPYC)."]}